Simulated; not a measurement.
{"material": "amorphous SiO₂/largely crystalline HfO₂ with an oxide layer of 75% Ga and 25% La", "family": "dipole layers between amorphous silica and largely crystalline hafnia", "design": {"dopant": "Ga", "codopant": "La", "share": 25}, "added_cations_1e14_per_cm2": {"Ga": 5.44, "La": 1.81}, "method": "Learned potentials made this structure. NEP89 quenched the two films, and PET-MAD relaxed them, and then, with every mass set to 25 u, melted the middle of the stack at 5000 K, held it at 3200 K for 4.5 ps, cooled it to 1400 K in 9 ps and then to 100 K, and relaxed it. r²SCAN at 500 eV (PAW, Γ point, dipole correction) then relaxed it for up to 12 steps, towards 0.12 eV/Å. Atoms tagged 0 stayed where the potentials put them, and those tagged 2 moved as one body. The undoped stacks' and crystalline oxides' values were calculated beforehand in the DFT code, with the same PAW files. A threshold shift is the vacuum step of a blank, which is the same stack with a layer of HfO₂, less this stack's.", "check_against_measurements": "This method missed its check: for six elements, differences between mean shifts were 0.32 V off, where 0.25 was allowed and predicting no change gives 0.44. That supports a large change's direction, and not its size. The other quantities are unchecked. No measured shift was compared for Ga.", "limits": "There is no silicon channel, gate metal or fixed charge, and the layer was put at the interface by hand. The potentials have no explicit long-range electrostatics. PET-MAD's energies favour large dipoles more than r²SCAN's do, so it probably exaggerates differences between layers. The slab's free faces can set its gap. The melt's height is fixed by an assumed volume for each oxide, which the added thickness mostly repeats.", "note": "This is one small glass. Its step scatters from glass to glass by 0.6 to 1.2 V, depending on the layer, so only the mean of many is a prediction. A state's shares are as the DFT code divides it among the atoms, and another division would give other shares.", "zero_of_the_shifts": "The blank only adds HfO₂ to HfO₂, which should shift nothing, yet its vacuum step lies 0.26 ± 0.05 V from that of the stack with no layer, for an unknown cause. So the zero of these shifts is unsure by about that much, and those from the blank were mostly more negative than the measured ones. This layer's mean shift is negative from the blank and positive from the stack with no layer, so the calculation doesn't show which way it moves a threshold.", "threshold_shift_of_all_cells_V": {"mean": -0.151, "standard_error": 0.07, "cells": 128, "mean_from_the_stack_with_no_layer": 0.114}, "r2SCAN": {"vacuum_step_hafnia_less_silica_eV": -1.825, "slab_gap_eV": 4.155, "highest_filled_state_shares": {"O": 0.96, "Si": 0.01, "Hf": 0.02, "La": 0.01, "Ga": 0.01}, "lowest_empty_state_shares": {"O": 0.39, "Si": 0.0, "Hf": 0.61, "La": 0.0, "Ga": 0.0}, "threshold_shift_V": 0.185, "largest_force_left_eV_per_angstrom": 0.093, "dopants": {"Ga": {"effective_coordination_number": 4.31, "oxygen_bond_angstrom": 1.895, "share_of_its_oxygens_on_Si": 0.36, "share_of_its_oxygens_on_Hf": 0.68}, "La": {"effective_coordination_number": 5.62, "oxygen_bond_angstrom": 2.42, "share_of_its_oxygens_on_Si": 0.38, "share_of_its_oxygens_on_Hf": 0.77}}, "Si_O_Si_bridges": 42, "oxygens_on_one_Si": 12, "O_O_bonds": 0}, "HSE06_on_that_structure": {"vacuum_step_hafnia_less_silica_eV": -1.939, "slab_gap_eV": 5.246}, "structure_from_the_learned_potentials": {"cell_angstrom": [10.5, 10.5, 29.0], "elements": "O O Si O Si O Si O O O O Si O Si O O Si O O O O O O Si O O O O Si O O O Si Si Si O O Si O O Si O Si O O Si Si O O Si O Si Si O Si Si O O O O O O O O O O O Si O O Si Si O O Hf Hf O O O Hf Hf O O O O Hf Hf O Hf O Hf Hf O O O O O O O Hf Hf O O O O O O O O O Hf Hf O O O Hf Hf O O Hf O Hf O O O O Hf O Hf Hf O Hf Hf O O O O O Hf O Hf O O O O O O La O Ga O Ga Ga O Ga Ga O O O O Ga O La O", "tags": "00001100111011010101000000110000100001011011001110101111010001100100101011122122111212212221211121221111211112211212122221222111222112221212122111111111111111111111", "positions_angstrom": [[2.664, 7.051, 7.66], [5.564, 3.476, 8.131], [6.219, 0.589, 7.161], [2.446, 10.055, 9.071], [2.486, 3.433, 11.249], [5.911, 9.423, 10.182], [6.163, 3.412, 6.631], [1.375, 8.033, 5.627], [2.189, 6.747, 16.384], [6.76, 6.83, 10.24], [9.594, 8.826, 11.876], [8.824, 4.387, 7.449], [2.621, 6.394, 13.862], [7.483, 1.474, 12.43], [7.292, 1.156, 8.273], [0.393, 6.708, 12.375], [5.41, 6.345, 6.137], [4.212, 7.253, 9.958], [6.736, 7.254, 5.828], [0.309, 0.032, 10.268], [0.376, 8.959, 7.879], [8.032, 5.595, 8.129], [9.531, 3.603, 8.689], [0.558, 3.048, 8.711], [3.46, 4.846, 8.71], [6.916, 9.828, 6.427], [7.508, 2.915, 13.164], [6.686, 1.328, 11.014], [0.179, 8.973, 6.28], [4.008, 6.889, 5.443], [3.392, 2.081, 8.732], [5.607, 4.732, 5.814], [1.477, 5.654, 12.923], [7.649, 8.38, 6.619], [3.836, 6.4, 8.587], [9.908, 4.815, 6.308], [5.872, 1.86, 6.164], [9.494, 10.271, 11.155], [5.21, 6.528, 7.736], [1.067, 8.078, 10.231], [0.456, 0.158, 15.106], [7.77, 8.082, 8.229], [5.572, 7.842, 10.736], [9.328, 6.801, 10.123], [9.162, 8.438, 5.981], [3.307, 0.58, 8.109], [7.987, 6.814, 9.205], [9.355, 10.359, 15.509], [1.084, 9.819, 13.916], [0.934, 4.253, 6.203], [2.366, 2.504, 12.569], [4.21, 3.451, 8.995], [6.933, 0.219, 9.807], [6.931, 0.525, 13.639], [1.017, 9.408, 9.308], [6.292, 9.958, 14.707], [0.987, 2.714, 5.581], [4.028, 3.382, 10.64], [1.383, 4.032, 7.732], [1.86, 5.415, 5.57], [4.829, 0.07, 7.857], [1.283, 3.056, 10.161], [8.373, 10.083, 10.021], [2.594, 0.757, 6.654], [7.766, 3.491, 6.649], [9.028, 0.964, 12.162], [0.278, 0.039, 5.774], [2.464, 6.873, 6.04], [5.524, 7.693, 12.373], [0.528, 1.597, 7.963], [10.332, 7.562, 11.154], [1.073, 1.298, 6.433], [5.007, 5.073, 14.014], [1.417, 10.212, 16.383], [8.667, 5.237, 19.407], [2.409, 8.691, 23.136], [0.938, 8.694, 21.742], [2.619, 3.116, 18.858], [8.909, 8.702, 21.535], [2.411, 1.689, 23.135], [8.553, 8.578, 19.37], [9.949, 8.748, 17.863], [4.525, 6.907, 19.564], [1.263, 10.443, 23.557], [9.976, 6.964, 19.82], [2.41, 5.187, 23.133], [10.326, 3.441, 22.02], [9.856, 5.315, 17.746], [7.663, 5.193, 23.12], [3.708, 6.94, 23.506], [5.073, 6.942, 22.03], [3.884, 1.704, 19.468], [3.706, 10.44, 23.511], [10.382, 1.488, 17.977], [7.283, 5.316, 17.439], [6.768, 0.184, 16.11], [8.91, 1.692, 21.538], [10.025, 10.407, 19.945], [0.941, 5.19, 21.737], [5.07, 10.442, 22.033], [3.507, 4.981, 19.351], [7.485, 8.273, 17.429], [4.906, 10.421, 20.0], [4.649, 4.984, 17.605], [3.655, 8.696, 21.55], [7.51, 3.523, 19.456], [7.34, 6.897, 19.525], [4.937, 3.492, 19.882], [5.247, 1.608, 17.978], [6.185, 8.693, 21.737], [5.074, 3.441, 22.03], [0.817, 10.217, 18.335], [10.018, 3.463, 19.853], [6.187, 1.69, 21.743], [7.508, 5.702, 14.477], [10.328, 6.942, 22.019], [0.667, 6.961, 17.729], [8.96, 6.945, 23.488], [6.517, 10.44, 23.555], [7.662, 8.693, 23.122], [8.913, 5.194, 21.535], [3.581, 5.453, 15.464], [1.263, 3.442, 23.557], [8.958, 10.444, 23.498], [3.659, 1.688, 21.549], [1.895, 8.367, 18.661], [8.238, 1.94, 15.656], [0.675, 4.567, 13.795], [7.664, 1.691, 23.126], [10.325, 10.444, 22.023], [3.707, 3.437, 23.506], [3.672, 8.866, 19.428], [8.887, 1.754, 19.377], [6.187, 5.193, 21.736], [6.518, 3.445, 23.551], [1.265, 6.939, 23.551], [1.778, 5.558, 18.716], [8.958, 3.443, 23.491], [5.935, 6.966, 17.779], [3.659, 5.188, 21.55], [6.266, 3.434, 17.855], [0.941, 1.693, 21.741], [6.519, 6.944, 23.55], [4.994, 8.928, 17.892], [2.538, 0.218, 19.202], [9.175, 3.67, 15.764], [0.431, 1.791, 14.986], [2.791, 8.654, 14.849], [5.117, 6.961, 15.803], [8.635, 8.607, 15.967], [7.891, 2.053, 17.572], [8.682, 5.458, 15.99], [1.546, 3.002, 14.102], [9.67, 7.069, 15.927], [6.114, 6.954, 14.045], [6.545, 4.119, 14.191], [6.502, 3.08, 15.747], [2.59, 3.706, 15.575], [7.586, 10.421, 19.129], [7.175, 8.548, 14.642], [6.193, 10.43, 17.889], [2.225, 4.989, 11.652], [0.852, 3.501, 17.371], [4.739, 9.716, 14.581]]}, "structure_after_r2SCAN": {"cell_angstrom": [10.5, 10.5, 29.0], "elements": "O O Si O Si O Si O O O O Si O Si O O Si O O O O O O Si O O O O Si O O O Si Si Si O O Si O O Si O Si O O Si Si O O Si O Si Si O Si Si O O O O O O O O O O O Si O O Si Si O O Hf Hf O O O Hf Hf O O O O Hf Hf O Hf O Hf Hf O O O O O O O Hf Hf O O O O O O O O O Hf Hf O O O Hf Hf O O Hf O Hf O O O O Hf O Hf Hf O Hf Hf O O O O O Hf O Hf O O O O O O La O Ga O Ga Ga O Ga Ga O O O O Ga O La O", "tags": "00001100111011010101000000110000100001011011001110101111010001100100101011122122111212212221211121221111211112211212122221222111222112221212122111111111111111111111", "positions_angstrom": [[2.664, 7.051, 7.66], [5.564, 3.476, 8.131], [6.219, 0.589, 7.161], [2.446, 10.055, 9.071], [2.506, 3.441, 11.168], [5.901, 9.448, 10.046], [6.163, 3.412, 6.631], [1.375, 8.033, 5.627], [2.167, 7.041, 15.923], [6.709, 6.843, 10.217], [9.529, 8.878, 11.838], [8.824, 4.387, 7.449], [2.623, 6.507, 13.505], [7.469, 1.649, 12.198], [7.292, 1.156, 8.273], [0.275, 6.717, 12.312], [5.41, 6.345, 6.137], [4.16, 7.305, 9.909], [6.736, 7.254, 5.828], [0.299, 0.067, 10.229], [0.376, 8.959, 7.879], [8.032, 5.595, 8.129], [9.531, 3.603, 8.689], [0.558, 3.048, 8.711], [3.46, 4.846, 8.71], [6.916, 9.828, 6.427], [7.482, 3.137, 12.791], [6.617, 1.363, 10.86], [0.179, 8.973, 6.28], [4.008, 6.889, 5.443], [3.392, 2.081, 8.732], [5.607, 4.732, 5.814], [1.43, 5.696, 12.74], [7.649, 8.38, 6.619], [3.836, 6.4, 8.587], [9.908, 4.815, 6.308], [5.872, 1.86, 6.164], [9.483, 10.323, 11.108], [5.21, 6.528, 7.736], [1.035, 8.115, 10.245], [0.384, 0.31, 14.679], [7.77, 8.082, 8.229], [5.531, 7.91, 10.615], [9.286, 6.822, 10.094], [9.162, 8.438, 5.981], [3.307, 0.58, 8.109], [7.95, 6.811, 9.192], [9.281, 10.526, 15.05], [1.005, 10.122, 13.386], [0.934, 4.253, 6.203], [2.486, 2.521, 12.485], [4.21, 3.451, 8.995], [6.936, 0.223, 9.722], [6.928, 0.826, 13.515], [1.008, 9.429, 9.298], [6.219, 10.129, 14.424], [0.987, 2.714, 5.581], [4.067, 3.412, 10.624], [1.383, 4.032, 7.732], [1.86, 5.415, 5.57], [4.829, 0.07, 7.857], [1.294, 2.988, 10.139], [8.364, 10.089, 9.983], [2.594, 0.757, 6.654], [7.766, 3.491, 6.649], [9.002, 1.087, 12.016], [0.278, 0.039, 5.774], [2.464, 6.873, 6.04], [5.384, 7.863, 12.231], [0.528, 1.597, 7.963], [10.255, 7.613, 11.114], [1.073, 1.298, 6.433], [4.922, 5.208, 13.692], [1.313, 10.173, 15.894], [8.553, 5.379, 18.912], [2.27, 8.839, 22.635], [0.8, 8.842, 21.241], [2.458, 3.289, 18.466], [8.771, 8.85, 21.034], [2.272, 1.837, 22.634], [8.45, 8.706, 18.888], [9.822, 8.896, 17.349], [4.402, 7.055, 19.151], [1.125, 10.59, 23.055], [9.85, 7.11, 19.335], [2.272, 5.335, 22.632], [10.188, 3.588, 21.519], [9.754, 5.498, 17.242], [7.525, 5.34, 22.619], [3.57, 7.087, 23.004], [4.934, 7.089, 21.529], [3.725, 1.865, 18.975], [3.568, 10.588, 23.01], [10.241, 1.599, 17.494], [7.197, 5.434, 17.031], [6.698, 0.274, 15.848], [8.771, 1.839, 21.037], [9.92, 10.528, 19.455], [0.803, 5.337, 21.236], [4.932, 10.589, 21.531], [3.361, 5.135, 18.888], [7.422, 8.348, 16.997], [4.783, 10.578, 19.497], [4.553, 5.187, 17.185], [3.517, 8.843, 21.049], [7.389, 3.678, 19.049], [7.216, 7.034, 19.113], [4.813, 3.643, 19.383], [5.09, 1.769, 17.51], [6.047, 8.84, 21.235], [4.936, 3.588, 21.528], [0.696, 10.347, 17.838], [9.908, 3.612, 19.34], [6.049, 1.837, 21.242], [7.439, 5.841, 14.097], [10.19, 7.089, 21.517], [0.604, 7.142, 17.181], [8.822, 7.092, 22.987], [6.379, 10.587, 23.053], [7.524, 8.84, 22.62], [8.775, 5.341, 21.034], [3.565, 5.634, 15.159], [1.124, 3.589, 23.055], [8.82, 10.592, 22.997], [3.521, 1.836, 21.048], [1.722, 8.506, 18.276], [8.068, 2.045, 15.25], [0.719, 4.623, 13.698], [7.526, 1.838, 22.625], [10.186, 10.592, 21.522], [3.569, 3.584, 23.004], [3.528, 8.999, 18.942], [8.765, 1.88, 18.897], [6.049, 5.34, 21.234], [6.38, 3.592, 23.05], [1.127, 7.086, 23.05], [1.674, 5.712, 18.163], [8.819, 3.591, 22.99], [5.854, 7.107, 17.405], [3.521, 5.335, 21.048], [6.146, 3.588, 17.446], [0.803, 1.84, 21.24], [6.381, 7.091, 23.048], [4.903, 9.042, 17.477], [2.443, 0.359, 18.636], [9.027, 3.761, 15.344], [0.488, 1.934, 14.766], [2.718, 8.832, 14.167], [5.09, 7.14, 15.438], [8.587, 8.762, 15.555], [7.732, 2.21, 17.174], [8.638, 5.582, 15.554], [1.67, 3.09, 13.961], [9.612, 7.217, 15.424], [6.075, 7.111, 13.782], [6.452, 4.266, 13.82], [6.356, 3.195, 15.341], [2.659, 3.852, 15.389], [7.469, 10.555, 18.73], [7.112, 8.742, 14.261], [6.013, 10.594, 17.577], [2.128, 4.993, 11.466], [0.701, 3.642, 16.948], [4.668, 9.965, 14.226]]}, "run_times": ["melt and quench of 2 cells with the learned potential PET-MAD, 64 runs (164 atoms): 2,254 to 5,695 s each on 4 vCPUs (AMD EPYC, Intel Xeon).", "r²SCAN relaxation, 128 runs (164 atoms): 129 to 1,368 s each on 16 vCPUs (AMD EPYC, Intel Xeon).", "HSE06 single point, 4 runs (164 atoms): 398 to 776 s each on 16 vCPUs (AMD EPYC)."]}